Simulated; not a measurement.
{"title": "Selective deposition: RuO₄ [ruthenium tetroxide] on a layer of the inhibitor Si(nPr)(OMe)₃ [trimethoxy(propyl)silane] on amorphous SiO₂ with 4.1 OH per nm²", "layer": {"each_molecule_binds_by": "Si(nPr)(OMe)₃ + H* → SiC₅H₁₃O₂* + CH₄O", "molecules_in_the_full_cell": 4, "molecules_per_nm2": 2.8, "note": "The layer is taken as given here, whether or not it would form and last at a process's temperature."}, "notation": "A star marks what is bound to the surface, and an inhibitor's group is written as its formula in square brackets.", "series": [{"series": "Selective deposition: RuO₄ [ruthenium tetroxide] on a layer of Si(nPr)(OMe)₃ [trimethoxy(propyl)silane] on each surface", "what_changes": "the surface"}, {"series": "Selective deposition: each precursor on a layer of Si(nPr)(OMe)₃ [trimethoxy(propyl)silane] on amorphous SiO₂ with 4.1 OH per nm²", "what_changes": "the precursor"}, {"series": "Selective deposition: RuO₄ [ruthenium tetroxide] on a layer of each inhibitor on amorphous SiO₂ with 4.1 OH per nm²", "what_changes": "the inhibitor"}], "method": {"slab": "The slab was cut from a glass that the learned potential PET-MAD-S 1.6 quenched from the melt, and that r²SCAN+rVV10 relaxed to zero stress. Its lower part is held, and the cut bonds there are capped with H or OH. That potential chose which silanols to condense, and annealed the top, and r²SCAN+rVV10 then chose among several forms. Learned potentials proposed the layer's packing. For this record DFT relaxed all but the 34 held atoms of the slab's 181 (Si₃₃C₂₀H₆₀O₆₈), in a periodic cell of 12.05 by 12.04 Å at 91° (1.45 nm²) that is 27.5 Å high. Those atoms and that height are the full layer's.", "dft": "Plane-wave PAW DFT, with a cutoff of 540 eV (around which the plane waves fade out), the Γ point alone, Gaussian smearing of 0.01 eV and a dipole correction. Each gas is one molecule in a box, at the same cutoff. Structures were converged on r²SCAN+rVV10's own forces, to 0.05 eV/Å, or at worst 0.1, unless a doubt says otherwise, by our optimiser, in which a learned potential only chooses the next point. Each energy is then a single point with a search for lower electronic states, magnetic ones included. The values in HSE06-D3(BJ), optB88-vdW and rev-vdW-DF2 are such single points on r²SCAN+rVV10's structures, and not those methods' own minima or saddles.", "search": "The structures were proposed by the potential PET-MAD (PET-MAD-S 1.6, learned from r²SCAN without spin), with D3(BJ) added. For binding, the whole precursor was dropped on the layer from up to 32 starts, and the lowest were briefly annealed with the layer. A reaction's own start counts as bound too, unless the potential's way in to it has a hump that would hinder it. A lower start behind such a hump is noted, or listed as a reaction if it binds by over 1.8 eV. Each search's energies count from the lowest, in DFT, of a few forms of the layer alone, among them any lower one that it had itself made. These reactions were searched, unless a note says otherwise: the sort that is fastest on the clean face and up to two others, at the roomiest places that the layer leaves, and the likeliest of a few sorts of attack on the inhibitor. For each, the precursor was lowered into the layer from up to 32 starts, held with its bonds half made, and annealed. The lowest structures were climbed to saddles, or scanned along those bonds. Where the top was low, the precursor was also drawn back out by stages, to look for a higher point on its way in. DFT then converged the best path's top and its products, but didn't follow the path between them. A saddle has a negative curvature in DFT along the reacting bonds, and may have soft unstable motions besides. Where none was reached, the top is a structure that springs held, without the springs' energy, which can lie above or below the true saddle. Where the way in has a top too, the values are for the one whose free energy at 500 K is estimated to be higher, and each rate takes whichever is higher by its own method and temperature. A second learned potential also annealed some of the best structures, and its structure is used where DFT found that clearly lower. A lower pose or path, or another reaction altogether, may exist.", "states": "All of these are r²SCAN+rVV10's, unless a key names another method. An atom's number is its place in the cell, and a bonded neighbour is any atom within about 1.3 times the sum of the covalent radii, which at a saddle can be a mere contact. Energies count from the surface before the step, with any arriving gas far away. Atoms' moments are Hirshfeld's. A slab's gap and edges are those of the whole thin slab at its k-points, surface states and underside included, so they aren't the material's own. The dipole is the whole cell's, and is positive where its positive end is on top. The room above a site is the mean distance to the inhibitors' nearest heavy atom from points 1.5, 3 and 4.5 Å above it, each counted up to 6 Å. Positions are those of the precursor and the atoms that hold it, with the vacuum along +z.", "rates": "Rates are by transition-state theory, from each named method's energies on r²SCAN+rVV10's structures, with a value for each temperature. The spread is the range of the methods' logarithms. rev-vdW-DF2 and optB88-vdW are close kin, so their agreement shows little. Gases are ideal, with their translation, rigid rotation, symmetry number and spin. Calculated vibrations are r²SCAN+rVV10's harmonic ones, of the whole molecule and of the surface's light atoms that it engages. A small imaginary one counts as real, and any under 50 cm⁻¹ is raised to that. Vibrations from the clean face are r²SCAN+rVV10's harmonic ones for the same sort of state without the inhibitor, so they leave out any entropy that crowding takes. Estimated vibrations come from a rule of ours, which turns a gas's rigid motions into soft vibrations and is fitted to calculated ones, so their prefactors are only typical ones. On 919 calculated states, most of them outside that fit, it misses the free energy's thermal part by 12% on average (about 13-fold in a rate at 280 °C), and by far more with bulky ligands, so it's shifted to match a like calculated state where there is one. Every site is taken to cover 0.2 nm², to match the calculated one, to ignore its neighbours and to trap each molecule that strikes it while it's empty. Desorption follows from that by detailed balance. “At once” marks a constant over kT/h, about 10¹³ s⁻¹, where this theory fails and no spread is given. A reaction's rate is how fast an unreacted site is converted for good, if that were its only reaction. A product can fall back until its by-product leaves, or until a further step uses it up, which is assumed to take a second. Only the time that a site spends unreacted is counted, so a rate can exceed that step's. The rate includes the wait for a molecule, so it can't exceed the collisions, and methods that all reach that limit may still differ on the barrier. Tunnelling, other conformers and a weakly bound molecule's free gliding are left out, so the spread isn't the whole error. These are single steps on an ideal face, and not rates of growth."}, "known_errors": ["This method's transition states missed our check against measurements: r²SCAN+rVV10 put 18 of 19, mostly of small molecules on silicon and metals, lower against the gas than experiments do, and was off by 0.38 eV on average (76% of their mean size, or 3.7 decades in a rate at 250 °C), and rev-vdW-DF2 by 0.30 eV (59%). A second check judged r²SCAN+rVV10's mean errors by pass marks that we fixed beforehand. Its measurements are mostly of small molecules, and its desorptions mostly of weakly bound ones, near 200 K. The 55 free-energy barriers to desorption from metals were 22% off, mostly too high, which passes, but is no better than guessing one value for all (rev-vdW-DF2 was 30% off, mostly too low, and misses). Without Au and Ag r²SCAN+rVV10's error is 32%, which would miss. The 31 on bare oxides and graphite were 18% off, which passes (rev-vdW-DF2 was 29% off, and misses). The 20 prefactors of desorption were 1.5 decades off, mostly too high, which only just passes, but is no better than guessing one value for all. The 16 free-energy barriers to a first reaction on metals were 26% off, mostly too low, which misses (rev-vdW-DF2 was 26% off, mostly too low, and misses). The 14 free-energy barriers to a layer's decomposition on metals were 51% off, mostly too high, which misses, and is no better than guessing one value for all (rev-vdW-DF2 was 50% off, and misses). The worst was four times too high, in a perfect layer that left its fragments no free site, and 3 more layers gave no value. The 10 chances that a precursor reacts at a collision were 4.2 decades off, too high in 8, which misses, and is no better than guessing one value for all (rev-vdW-DF2 was 4.0 decades off, too high in 8, and misses). About half of those references are our estimates from the dose that saturates a face, whereas the calculation is for its best site. The 12 chances that H₂ or CH₄ reacts at a collision with a metal were 1.6 decades off, too high in 12, which passes (rev-vdW-DF2 was 1.0 decades off, too high in 10, and passes). The 43 full layers' densities were 27% off, which misses. On metals the outcome was right for 42 of 43 molecules that react on heating, and 18 of 27 that leave whole, which misses. Another 5 of its slowest cases hadn't ended. No rate was checked for a precursor of Mo, Ru or Hf, on a native oxide, or for any precursor on a layer.", "The layer is one packing in a small periodic cell, on an ideal slab, and a missing molecule repeats in every cell. A real layer has a range of gaps, and boundaries and dirt, and can spread aside to make room. A co-reactant can also change it, as by hydrolysing a silane's remaining ligands. So these numbers don't say whether a real film grows. No barrier in a layer has been checked against a measurement.", "Forty cases on layers were searched again, from another seed and with twice the effort. In r²SCAN+rVV10, 76 bound states moved by 0.06 eV on average (5% of the binding), and three were lower by 0.2 to 0.9 eV. 126 reactions' tops moved by 0.15 eV (13% of their mean distance from the gas's level): 12 were lower by 0.2 to 1.3 eV, and 14 higher by 0.2 to 1.0. So the fastest rate at 250 °C moved over a hundredfold on 17 of 75 faces. Both searches share their potentials and their rules for sites, and can miss the same path.", "Outside the rates, energies are electronic ones, extrapolated to no smearing, with no zero-point, thermal or entropy terms and no spin–orbit coupling. They hold for this slab and coverage, and the slab's size wasn't varied for this case.", "These are calculated steps on ideal slabs, and no forecast of whether or where a film grows, even where the methods agree. A rule that we built on such steps called 22 of 50 published cases of selective deposition rightly (44%), where always saying “no selectivity” gets 25.", "The SiO₂ slab isn't in its lowest form. The values here count from the slab as it was prepared, unless they say otherwise."], "doubts": ["This is one patch of 1.5 nm² of one glass, whose sites differ from each other and from other patches'. It has strained small rings, and hollows about 5 Å deep."], "on_the_full_layer": {"doubts": ["Some of these results are doubtful; see the notes after them."], "the_layer_alone": {"room_above_the_roomiest_site_Å": 2.5, "gap_eV": {"r²SCAN+rVV10": 5.31, "HSE06-D3(BJ)": 6.31}, "band_edges_from_the_vacuum_eV": {"r²SCAN+rVV10": {"highest_filled": -6.47, "lowest_empty": -1.16}, "HSE06-D3(BJ)": {"highest_filled": -7.2, "lowest_empty": -0.89}}, "dipole_e_Å": 0.1}, "binding": {"value": {"quantity": "adsorption energy of the whole precursor, which is negative where it binds", "eV": {"r²SCAN+rVV10": -0.38, "HSE06-D3(BJ)": -0.38, "optB88-vdW": -0.44, "rev-vdW-DF2": -0.3}, "agreement": "The slab's 4 methods with dispersion agree on the sign, and span 0.14 eV, or 37% of r²SCAN+rVV10's value."}, "held_by": "no bond or hydrogen bond, going by distances", "shortest_distances_Å": {"its Ru to an inhibitor's H": 2.96}, "height_of_its_Ru_above_the_undisturbed_layer's_highest_heavy_atom_Å": 0.2, "bader_charge_of_the_bound_molecule_e": -0.06}, "reactions": [{"sort": "addition of the face's O–H to its oxo ligand", "equation": "O–H* + RuO₄ → O–RuO₃(OH)*", "outcome": "DFT converged a saddle. On the way in between the inhibitors, the potential found no hump that lay above both its own top of the reaction and a level 1.1 eV under the gas.", "doubts": ["Some of these results are doubtful; see the notes after them."], "values": [{"quantity": "energy of the saddle, from the layer and the gas apart", "eV": {"r²SCAN+rVV10": 1.43, "HSE06-D3(BJ)": 1.84, "optB88-vdW": 1.51, "rev-vdW-DF2": 1.67}, "agreement": "The slab's 4 methods with dispersion agree on the sign, and span 0.41 eV, or 29% of r²SCAN+rVV10's value."}, {"quantity": "barrier, from the bound precursor to the saddle", "eV": {"r²SCAN+rVV10": 1.81, "HSE06-D3(BJ)": 2.23, "optB88-vdW": 1.95, "rev-vdW-DF2": 1.97}, "agreement": "The slab's 4 methods with dispersion span 0.42 eV, or 23% of r²SCAN+rVV10's value."}, {"quantity": "that top less the same reaction's on the clean face, each from its own reactants apart, in its own cell and at its own best site, which needn't be the same one", "eV": {"r²SCAN+rVV10": 0.79, "HSE06-D3(BJ)": 1.04, "optB88-vdW": 0.98, "rev-vdW-DF2": 0.96}, "agreement": "The slab's 4 methods with dispersion agree on the sign, and span 0.25 eV, or 32% of r²SCAN+rVV10's value."}, {"quantity": "reaction energy with all the products on the surface, from the layer and the gas apart", "eV": {"r²SCAN+rVV10": 1.23, "HSE06-D3(BJ)": 1.75, "optB88-vdW": 1.28, "rev-vdW-DF2": 1.49}, "agreement": "The slab's 4 methods with dispersion agree on the sign, and span 0.52 eV, or 42% of r²SCAN+rVV10's value."}], "notes": ["HSE06-D3(BJ)'s values are less sure, since the program warned of the reaction's top and the products on the surface (dispersion reference change).", "In HSE06-D3(BJ) the atoms' moments differ much from r²SCAN+rVV10's in the products on the surface."], "states": [{"state": "the reaction's top", "energy_eV": 1.43, "lengths_Å": {"H93–O184": 1.12, "Ru182–O92": 2.29, "O92–H93": 1.31}, "height_of_its_Ru_above_the_undisturbed_layer's_highest_heavy_atom_Å": -2.3, "bonded_neighbours_Å": {"O92": "Si72 1.60, Ru182 2.29", "H93": "O184 1.12", "Ru182": "O185 1.67, O183 1.69, O186 1.70, O184 1.81, O92 2.29", "O184": "H93 1.12, Ru182 1.81"}, "bader_charges_e": {"O92": -1.45, "H93": 0.66, "Ru182": 2.43, "O184": -0.86}, "gap_eV": {"r²SCAN+rVV10": 1.06, "HSE06-D3(BJ)": 1.9}, "dipole_e_Å": 0.25}, {"state": "the products on the surface", "energy_eV": 1.23, "lengths_Å": {"H93–O184": 0.99, "Ru182–O92": 2.08, "O92–H93": 2.24}, "height_of_its_Ru_above_the_undisturbed_layer's_highest_heavy_atom_Å": -2.4, "bonded_neighbours_Å": {"O92": "Si72 1.62, Ru182 2.08", "H93": "O184 0.99", "Ru182": "O185 1.67, O183 1.70, O186 1.70, O184 1.89, O92 2.08", "O184": "H93 0.99, Ru182 1.89"}, "bader_charges_e": {"O92": -1.39, "H93": 0.64, "Ru182": 2.47, "O184": -0.98}, "gap_eV": {"r²SCAN+rVV10": 1.34, "HSE06-D3(BJ)": 2.23}, "dipole_e_Å": 0.22}], "notes_on_the_results": {"doubts": ["Its saddle wasn't followed down to the reactants and the products."]}}, {"sort": "an attack at a C–H bond of the inhibitor's, whose carbon is bonded to C", "equation": "[C₅H₁₂O₂Si]H* + RuO₄ → [C₅H₁₂O₂Si]ORuO₂(OH)*"}], "rates": {"celsius": [150, 250, 350], "gas_pressure_Pa": 10, "log10_collisions_with_a_site_per_second": [4.3, 4.3, 4.2], "the_whole_molecule": {"vibrations": "estimated", "entropy_of_adsorption_J_per_mol_K_at_250_C_and_1_bar": -141, "desorption": {"log10_prefactor_per_second_at_250_C": 15.4, "arrhenius_activation_energy_eV_at_250_C": {"r²SCAN+rVV10": 0.26, "optB88-vdW": 0.33, "HSE06-D3(BJ)": 0.27}, "log10_rate_constant_per_second": {"r²SCAN+rVV10": [12.2, 12.9, "at once"], "rev-vdW-DF2": ["at once", "at once", "at once"], "optB88-vdW": [11.4, 12.2, 12.7], "HSE06-D3(BJ)": [12.2, 12.8, "at once"]}}, "log10_share_of_sites_taken_if_it_did_not_react": {"r²SCAN+rVV10": [-7.9, -8.6, -9.0], "rev-vdW-DF2": [-8.8, -9.3, -9.6], "optB88-vdW": [-7.1, -8.0, -8.5], "HSE06-D3(BJ)": [-7.9, -8.5, -9.0], "spread": [1.7, 1.3, 1.1]}}, "reactions": [{"equation": "O–H* + RuO₄ → O–RuO₃(OH)*", "note": "By r²SCAN+rVV10 at 150 °C its product mostly falls back, so its rate rests on the assumed further step, and would be higher if that is quicker.", "vibrations": "from the clean face and estimated", "over_its_transition_state_from_the_bound_molecule": {"log10_prefactor_per_second_at_250_C": 11.2, "log10_rate_constant_per_second": {"r²SCAN+rVV10": [-8.6, -4.8, -2.2], "rev-vdW-DF2": [-10.5, -6.3, -3.5], "optB88-vdW": [-10.3, -6.2, -3.4], "HSE06-D3(BJ)": [-13.5, -8.8, -5.6], "spread": [4.9, 4.0, 3.4]}}, "log10_rate_per_site_per_second_if_it_were_the_only_reaction": {"r²SCAN+rVV10": [-27.7, -24.7, -22.7], "rev-vdW-DF2": [-30.8, -27.2, -24.8], "optB88-vdW": [-28.3, -25.2, -23.1], "HSE06-D3(BJ)": [-33.9, -29.8, -26.9], "spread": [6.2, 5.1, 4.2]}}, {"equation": "[C₅H₁₂O₂Si]H* + RuO₄ → [C₅H₁₂O₂Si]ORuO₂(OH)*, where the inhibitor's group is in square brackets", "note": "By r²SCAN+rVV10 at 350 °C its product mostly falls back, so its rate rests on the assumed further step, and would be higher if that is quicker.", "vibrations": "calculated and estimated", "over_its_transition_state_from_the_bound_molecule": {"log10_prefactor_per_second_at_250_C": 12.6, "arrhenius_activation_energy_eV_at_250_C": {"r²SCAN+rVV10": 0.72, "rev-vdW-DF2": 0.73, "optB88-vdW": 0.75, "HSE06-D3(BJ)": 0.67}, "log10_rate_constant_per_second": {"r²SCAN+rVV10": [4.0, 5.7, 6.8], "rev-vdW-DF2": [4.0, 5.6, 6.8], "optB88-vdW": [3.7, 5.4, 6.6], "HSE06-D3(BJ)": [4.7, 6.2, 7.2], "spread": [1.0, 0.8, 0.6]}}, "log10_reverse_rate_constant_per_second": {"r²SCAN+rVV10": [-4.9, -1.4, 1.0], "rev-vdW-DF2": [-1.8, 1.1, 3.1], "optB88-vdW": [-2.0, 1.0, 3.0], "HSE06-D3(BJ)": [-12.6, -7.7, -4.3], "spread": [10.8, 8.8, 7.4]}, "log10_rate_of_first_reaching_its_product_per_site_per_second": {"r²SCAN+rVV10": [-3.9, -2.9, -2.3], "rev-vdW-DF2": [-4.8, -3.7, -2.9], "optB88-vdW": [-3.4, -2.6, -1.9], "HSE06-D3(BJ)": [-3.2, -2.3, -1.7], "spread": [1.6, 1.4, 1.2]}, "log10_rate_per_site_per_second_if_it_were_the_only_reaction": {"r²SCAN+rVV10": [-3.9, -3.0, -3.3], "rev-vdW-DF2": [-4.8, -4.8, -5.9], "optB88-vdW": [-3.4, -3.6, -4.9], "HSE06-D3(BJ)": [-3.2, -2.3, -1.7], "spread": [1.6, 2.5, 4.2]}}]}, "notes_on_the_results": {"doubts": ["D3's coefficients for Ru switch near these structures, by a step of about 0.11 eV for each such atom, so HSE06-D3(BJ)'s values are less sure."]}}, "on_the_layer_with_one_molecule_missing": {"the_layer_alone": {"room_above_the_roomiest_site_Å": 3.2, "gap_eV": {"r²SCAN+rVV10": 5.48, "HSE06-D3(BJ)": 6.57}, "band_edges_from_the_vacuum_eV": {"r²SCAN+rVV10": {"highest_filled": -6.61, "lowest_empty": -1.13}, "HSE06-D3(BJ)": {"highest_filled": -7.44, "lowest_empty": -0.87}}, "dipole_e_Å": 0.13}, "binding": {"value": {"quantity": "adsorption energy of the whole precursor, which is negative where it binds", "eV": {"r²SCAN+rVV10": -0.69, "HSE06-D3(BJ)": -0.69, "optB88-vdW": -0.77, "rev-vdW-DF2": -0.55}, "agreement": "The slab's 4 methods with dispersion agree on the sign, and span 0.22 eV, or 32% of r²SCAN+rVV10's value."}, "held_by": "no bond or hydrogen bond, going by distances", "shortest_distances_Å": {"its Ru to an inhibitor's O": 3.17}, "height_of_its_Ru_above_the_undisturbed_layer's_highest_heavy_atom_Å": -2.1, "bader_charge_of_the_bound_molecule_e": -0.06}, "reactions": [{"sort": "addition of the face's O–H to its oxo ligand", "equation": "O–H* + RuO₄ → O–RuO₃(OH)*", "outcome": "Its products didn't keep their bonds as DFT relaxed them."}, {"sort": "an attack at a C–H bond of the inhibitor's, whose carbon is bonded to O", "equation": "[C₅H₁₂O₂Si]H* + RuO₄ → [C₅H₁₂O₂Si]ORuO₂(OH)*", "outcome": "DFT converged a saddle, which in the learned potential leads from the whole precursor to the products. On the way in between the inhibitors, the potential found no hump that lay above both its own top of the reaction and a level 1.1 eV under the gas.", "values": [{"quantity": "energy of the saddle, from the layer and the gas apart", "eV": {"r²SCAN+rVV10": 0.26, "HSE06-D3(BJ)": 0.28, "optB88-vdW": 0.23, "rev-vdW-DF2": 0.37}, "agreement": "The slab's 4 methods with dispersion agree on the sign, and span 0.14 eV, or 54% of r²SCAN+rVV10's value."}, {"quantity": "barrier, from the bound precursor to the saddle", "eV": {"r²SCAN+rVV10": 0.95, "HSE06-D3(BJ)": 0.97, "optB88-vdW": 1.0, "rev-vdW-DF2": 0.92}, "agreement": "The slab's 4 methods with dispersion span 0.08 eV, or 8% of r²SCAN+rVV10's value."}, {"quantity": "reaction energy with all the products on the surface, from the layer and the gas apart", "eV": {"r²SCAN+rVV10": -1.74, "HSE06-D3(BJ)": -2.45, "optB88-vdW": -1.52, "rev-vdW-DF2": -1.37}, "agreement": "The slab's 4 methods with dispersion agree on the sign, and span 1.08 eV, or 62% of r²SCAN+rVV10's value."}], "notes": ["In HSE06-D3(BJ) the atoms' moments differ much from r²SCAN+rVV10's in the reaction's top."], "states": [{"state": "the reaction's top", "energy_eV": 0.26, "lengths_Å": {"H155–O163": 1.17, "C152–O164": 2.68, "C152–H155": 1.42}, "height_of_its_Ru_above_the_undisturbed_layer's_highest_heavy_atom_Å": -0.7, "bonded_neighbours_Å": {"C152": "H156 1.08, H154 1.09, O153 1.34", "H155": "O163 1.17", "O163": "H155 1.17, Ru162 1.77", "O164": "Ru162 1.73"}, "bader_charges_e": {"C152": 0.56, "H155": 0.38, "O163": -0.77, "O164": -0.69}, "gap_eV": {"r²SCAN+rVV10": 1.37, "HSE06-D3(BJ)": 2.37}, "dipole_e_Å": 0.0}, {"state": "the products on the surface", "energy_eV": -1.74, "lengths_Å": {"H155–O163": 0.98, "C152–O164": 1.41, "C152–H155": 2.42}, "height_of_its_Ru_above_the_undisturbed_layer's_highest_heavy_atom_Å": -0.3, "bonded_neighbours_Å": {"C152": "H154 1.09, H156 1.10, O153 1.40, O164 1.41", "H155": "O163 0.98", "O163": "H155 0.98, Ru162 1.87", "O164": "C152 1.41, Ru162 1.89"}, "bader_charges_e": {"C152": 1.08, "H155": 0.61, "O163": -0.97, "O164": -0.98}, "gap_eV": {"r²SCAN+rVV10": 1.47, "HSE06-D3(BJ)": 2.94}, "dipole_e_Å": 0.0}], "positions_Å": {"the reaction's top": "C152 10.57 7.39 18.90; O153 10.54 6.61 17.82; H154 9.80 8.17 18.86; H155 11.58 8.33 18.58; H156 10.73 6.91 19.86; Ru162 13.59 9.21 19.42; O163 12.32 9.14 18.18; O164 12.80 7.94 20.29; O165 15.08 8.68 18.83; O166 13.52 10.65 20.28"}}], "rates": {"celsius": [150, 250, 350], "gas_pressure_Pa": 10, "log10_collisions_with_a_site_per_second": [4.3, 4.3, 4.2], "the_whole_molecule": {"vibrations": "estimated", "entropy_of_adsorption_J_per_mol_K_at_250_C_and_1_bar": -141, "desorption": {"log10_prefactor_per_second_at_250_C": 15.4, "arrhenius_activation_energy_eV_at_250_C": {"r²SCAN+rVV10": 0.57, "rev-vdW-DF2": 0.43, "optB88-vdW": 0.66, "HSE06-D3(BJ)": 0.58}, "log10_rate_constant_per_second": {"r²SCAN+rVV10": [8.6, 9.9, 10.8], "rev-vdW-DF2": [10.2, 11.2, 11.9], "optB88-vdW": [7.5, 9.1, 10.1], "HSE06-D3(BJ)": [8.5, 9.8, 10.7], "spread": [2.7, 2.1, 1.8]}}, "log10_share_of_sites_taken_if_it_did_not_react": {"r²SCAN+rVV10": [-4.3, -5.6, -6.5], "rev-vdW-DF2": [-5.9, -7.0, -7.7], "optB88-vdW": [-3.2, -4.8, -5.8], "HSE06-D3(BJ)": [-4.2, -5.6, -6.5], "spread": [2.7, 2.2, 1.9]}}, "reactions": [{"equation": "[C₅H₁₂O₂Si]H* + RuO₄ → [C₅H₁₂O₂Si]ORuO₂(OH)*, where the inhibitor's group is in square brackets", "vibrations": "calculated and estimated", "over_its_transition_state_from_the_bound_molecule": {"log10_prefactor_per_second_at_250_C": 11.3, "arrhenius_activation_energy_eV_at_250_C": {"r²SCAN+rVV10": 0.81, "rev-vdW-DF2": 0.78, "optB88-vdW": 0.86, "HSE06-D3(BJ)": 0.83}, "log10_rate_constant_per_second": {"r²SCAN+rVV10": [1.7, 3.5, 4.8], "rev-vdW-DF2": [2.0, 3.8, 5.0], "optB88-vdW": [1.0, 3.0, 4.3], "HSE06-D3(BJ)": [1.4, 3.3, 4.6], "spread": [1.0, 0.8, 0.7]}}, "log10_reverse_rate_constant_per_second": {"r²SCAN+rVV10": [-10.5, -6.0, -2.9], "rev-vdW-DF2": [-7.4, -3.5, -0.8], "optB88-vdW": [-7.6, -3.6, -0.9], "HSE06-D3(BJ)": [-19.2, -13.0, -8.8], "spread": [11.8, 9.5, 8.0]}, "log10_chance_that_a_colliding_molecule_reacts_before_it_leaves": {"r²SCAN+rVV10": [-6.9, -6.4, -6.0], "rev-vdW-DF2": [-8.2, -7.5, -7.0], "optB88-vdW": [-6.5, -6.1, -5.8], "HSE06-D3(BJ)": [-7.1, -6.5, -6.1], "spread": [1.7, 1.4, 1.2]}, "log10_rate_per_site_per_second": {"r²SCAN+rVV10": [-2.6, -2.1, -1.8], "rev-vdW-DF2": [-3.9, -3.2, -2.7], "optB88-vdW": [-2.2, -1.8, -1.6], "HSE06-D3(BJ)": [-2.8, -2.3, -1.9], "spread": [1.7, 1.4, 1.1]}}]}}, "run_times": ["annealing of the layer with the learned potential PET-MAD and D3(BJ), 2 runs (161 to 181 atoms): 995 to 1,397 s each on 16 vCPUs (AMD EPYC, Intel Xeon).", "search for the precursor's poses on the layer with the learned potential PET-MAD and D3(BJ), 2 runs (166 to 186 atoms): 921 to 1,301 s each on 16 vCPUs (AMD EPYC, Intel Xeon).", "search for the precursor's reaction in the layer with the learned potential PET-MAD and D3(BJ), 4 runs (166 to 186 atoms): 2,436 to 4,200 s each on 16 vCPUs (AMD EPYC).", "r²SCAN+rVV10 relaxation of a molecule in the DFT code, with the learned potential PET-MAD choosing the steps (5 atoms): 27 s on 8 vCPUs (AMD EPYC).", "r²SCAN+rVV10 single point of a molecule in the DFT code, with a search for lower electronic states (5 atoms): 35 s on 8 vCPUs (AMD EPYC).", "r²SCAN+rVV10 relaxation, with the learned potential PET-MAD choosing the steps, 23 runs (161 to 186 atoms): 30 to 294 s each on 16 vCPUs (AMD EPYC, Intel Xeon).", "anneals by molecular dynamics, and relaxations with a learned potential, and not DFT, 9 runs (166 to 186 atoms): 104 to 177 s each on one shared H100.", "r²SCAN+rVV10 single point, with a search for lower electronic states, 12 runs (161 to 186 atoms): 93 to 525 s each on 16 vCPUs (AMD EPYC, Intel Xeon).", "r²SCAN+rVV10 search for a saddle in the DFT code, with the learned potential PET-MAD choosing the steps, 7 runs (166 to 186 atoms): 150 to 605 s each on 16 vCPUs (AMD EPYC, Intel Xeon).", "rev-vdW-DF2 single point, with a search for lower electronic states, 2 runs (161 to 181 atoms): 53 to 58 s each on 16 vCPUs (AMD EPYC).", "optB88-vdW single point, with a search for lower electronic states, 2 runs (161 to 181 atoms): 50 to 59 s each on 16 vCPUs (AMD EPYC).", "HSE06-D3(BJ) single point, with a search for lower electronic states, 2 runs (161 to 181 atoms): 13 s each on one H200.", "rev-vdW-DF2 single point of a molecule in the DFT code, with a search for lower electronic states (5 atoms): 14 s on 8 vCPUs (AMD EPYC).", "optB88-vdW single point of a molecule in the DFT code, with a search for lower electronic states (5 atoms): 13 s on 8 vCPUs (AMD EPYC).", "HSE06-D3(BJ) single point of a molecule in the DFT code, with a search for lower electronic states (5 atoms): 16 s on 8 vCPUs (AMD EPYC).", "rev-vdW-DF2 single points on 5 structures in the DFT code, with a search for lower electronic states, 2 runs (166 to 186 atoms): 464 to 495 s each on 16 vCPUs (AMD EPYC).", "optB88-vdW single points on 5 structures in the DFT code, with a search for lower electronic states, 2 runs (166 to 186 atoms): 437 to 664 s each on 16 vCPUs (AMD EPYC).", "HSE06-D3(BJ) single points on 5 structures in the DFT code, with a search for lower electronic states (186 atoms): 101 s on one H200.", "r²SCAN+rVV10 force constants by finite differences in the DFT code, 4 runs (161 to 186 atoms): 271 to 654 s each on 16 vCPUs (AMD EPYC).", "r²SCAN+rVV10 force constants by finite differences in the DFT code (5 atoms): 96 s on 8 vCPUs (AMD EPYC).", "HSE06-D3(BJ) single points on 5 structures in the DFT code, with a search for lower electronic states (166 atoms): 101 s on one H100."]}